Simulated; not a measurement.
{"formula": "LaRhPtAl2", "space_group": "P4/nmm", "property": "plasma frequency and Fermi velocity", "method": {"name": "r²SCAN", "program": "The DFT code and BoltzTraP2 26.3.1", "known_error": "In our tests on 28 metals, its plasma frequencies missed the measured ones by 13% in the median and were mostly too high, most of all in the magnets Fe and FeSn, at 1.7 and 2.6 times the measured."}, "notes": ["BoltzTraP2 interpolated the bands from 660 irreducible k-points. The sums over the Fermi surface are at 300 K, without spin–orbit coupling. The plasma frequency is Drude's, unscreened. All electrons are taken to have one mean free path λ, which isn't calculated. Correlations that make electrons heavier are left out."], "structure": {"origin_choice": 2, "cell": {"a": 4.358, "c": 10.07}, "sites": [["La", "2c", 0.25, 0.25, 0.2398], ["Rh", "2a", 0.75, 0.25, 0], ["Pt", "2c", 0.25, 0.25, 0.633], ["Al", "2b", 0.75, 0.25, 0.5], ["Al", "2c", 0.25, 0.25, 0.8841]], "relaxed_in": "r²SCAN", "starting_structure": "a calculated one from the Open Quantum Materials Database"}, "values": {"plasma_frequency_eV": 3.71, "rms_fermi_velocity_1e5_m_per_s": 4.49, "resistivity_times_mean_free_path_1e-16_ohm_m2": 17.6, "lowest_plasma_frequency_eV": 2.83, "highest_plasma_frequency_eV": 4.08, "resistivity_times_mean_free_path_along_best_axis_1e-16_ohm_m2": 14.4, "resistivity_times_mean_free_path_along_worst_axis_1e-16_ohm_m2": 31.2}, "ground_state": {"method": "r²SCAN", "program": "dft", "energy_above_hull_meV_per_atom": 21, "magnetic_order": "none"}, "notes_on_the_results": {"notes": ["The plasma frequency is 4.08 eV in the ab plane and 2.83 along c, with a root mean square of 3.71. On their own k-mesh, these sums have 0.50 states per eV and atom at the Fermi level.", "The resistivity times λ is 14.4 × 10⁻¹⁶ Ω m² in the ab plane and 31.2 along c, with a harmonic mean of 17.6."]}, "run_times": {"this_property": ["r²SCAN single point with band energies (10 atoms, 256 k-points, bands at 50 k-points): 17 s on 4 vCPUs (AMD EPYC).", "r²SCAN single point with band energies, 6 runs (10 atoms, 256 k-points): from 8 s (bands at 126 k-points) to 19 s (bands at 320 k-points) on 16 vCPUs (AMD EPYC), summing to 84 s.", "BoltzTraP2, band interpolation and Boltzmann transport, 4 runs (10 atoms, 9 bands): from 4 s (50 irreducible k-points) to 9 s (660 irreducible k-points) on 4 vCPUs (AMD EPYC), summing to 22 s.", "Together these used 25 vCPU-minutes."]}}